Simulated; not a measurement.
{"formula": "MgWO4", "space_group": "P2/c", "property": "barrier to an ion's migration", "of": {"ion": "Mg", "charge": 2, "mechanism": "vacancy", "path": "the easiest that leads in all three directions"}, "method": {"name": "r²SCAN in a supercell, on paths from nudged elastic bands in the learned potential PET-MAD", "program": "The DFT code, with UPET 0.3.1 and ASE 3.30 for the paths", "known_error": "For doubly charged ions in crystals without moments we have compared only four barriers with measurements, which plain r²SCAN missed by 0.1 to 0.3 eV, three of them too low."}, "notes": ["The barrier is the least energy, above the lowest form of one isolated vacancy, at which the hops that were found join into one network in three directions. The energy to make the vacancy, its binding to other defects, and zero-point motion are left out.", "The supercell has 48 atoms and repeats every 8.8 Å, with the crystal's lattice held. The vacancy is made by removing Mg²⁺, against a uniform background charge, so no polaron goes with it.", "The potential's own values and the size corrections come from structures that the learned potential PET-MAD relaxed and DFT didn't. The potential was trained on r²SCAN, and has no notion of charge.", "Each energy has its own size correction, for the strain between the defect and its periodic copies, which the potential finds in a cell of 288 atoms. By a sum over point charges, the charge's interaction with its copies makes the barrier too high by about 2.2 eV divided by the static permittivity, which wasn't calculated.", "Fixed settings of the search for hops, unless a run says otherwise: BFGS relaxes the defect's forms to 0.015 eV/Å or for 150 steps, whichever comes first. A band starts with 5 to 9 images between its ends, and has springs of 1 eV/Å² and the improved tangent. FIRE moves it to 0.3 eV/Å or for 25 steps, and then, with its top image climbing and looser limits for the others, to 0.04 eV/Å or for 80 steps. A band that passes a resting place is split there. A top image that hasn't settled is then moved on its own, by BFGS. A hop is given up if its ends relax to other places, if over 0.12 eV/Å is left on its top image, or if an atom jumps over 2.2 Å between images. In a larger cell BFGS relaxes each form and saddle to 0.01 eV/Å or for 110 steps, with a saddle kept from moving along its band. Any band still running 120 minutes into the search is stopped, and so is any relaxation at 180 minutes.", "Fixed settings of DFT's correction of a hop: it takes up to 10 quasi-Newton steps, which start from the potential's force constants and move no atom over 0.2 Å. They end once the next is predicted to change the energy by under 0.02 eV, or 0.06 after the last that is allowed, and that change is added. A saddle whose first forces reach 0.15 eV/Å (rms) is also tested by a step off it.", "The values leave out spin–orbit coupling.", "The remaining notes are on the crystal's structure and ground state.", "In a wide-gap oxide of Ti, V, Nb, Ta, Mo or W, the gap in r²SCAN is typically 0 to 15% below the measured edge of absorption, by our tests."], "caution": "Some of these results are doubtful; see the notes after them.", "values": {"barrier_in_all_three_directions_eV": 2.28, "hops_calculated_in_DFT": [{"between": "two Mg sites", "length_Å": 4.68, "direction": "along a", "saddle_above_the_lowest_form_eV": 1.99}, {"between": "two Mg sites", "length_Å": 4.48, "direction": "in the bc plane", "saddle_above_the_lowest_form_eV": 2.28}], "neighbours_of_the_moving_ion": {"at_the_limiting_saddle": "2 O at 1.84 Å", "nearest_other_atom_there": "O at 2.18 Å", "nearest_O_there_had_they_not_moved": "1.49 Å", "nearest_O_when_it_is_on_its_lattice_site": "6 at 2.05 to 2.16 Å"}, "size_correction_in_the_barrier_eV": -0.21, "by_the_learned_potential_alone": {"barrier_in_all_three_directions_eV": 2.14, "energies_along_the_limiting_hop_without_size_correction_eV": [0.0, 0.38, 0.99, 1.46, 1.97, 2.35, 2.03, 1.48, 0.98, 0.38, 0.0], "limiting_hop_bows_by_Å": 0.3}}, "structure": {"cell": {"a": 4.685, "b": 5.687, "c": 4.923, "beta": 90.5}, "sites": [["Mg", "2e", 0, 0.1712, 0.25], ["W", "2f", 0.5, 0.6827, 0.25], ["O", "4g", 0.243, 0.1229, 0.5995], ["O", "4g", 0.284, 0.3925, 0.0634]], "relaxed_in": "r²SCAN", "starting_structure": "a measured one from the Crystallography Open Database"}, "ground_state": {"method": "r²SCAN", "program": "dft", "energy_above_hull_meV_per_atom": 0, "magnetic_order": "none"}, "notes_on_the_results": {"notes": ["The path also needs 1 other kind of hop, with a lower saddle, which this calculation left to the potential.", "On the potential's vacancy and saddle, r²SCAN found forces of 0.19 eV/Å (rms). Relaxing them in r²SCAN moved atoms by up to 0.06 Å. That took 1 step for the vacancy and 1 step for the saddle.", "The easiest path, which crosses the crystal along c, takes 1.63 eV, by a calculation that rests partly on structures which only the potential relaxed.", "In the supercell the potential has 1.78 eV for the saddle that limits its own easiest path, and on the same structures, with no atom moved, a second potential, PET-OMat, has 1.98 eV.", "The search follows a limited number of forms and hops, and can miss a lower path. Of 7 candidate hops, 5 were followed to a saddle.", "The remaining notes are on the crystal's structure and ground state.", "Only estimates put some other structures of this formula higher, so one may still be lower. They rest partly on a stored DFT result in the DFT code's r²SCAN, and partly on a structure that a learned potential relaxed, and DFT didn't."]}, "run_times": {"this_property": ["The learned potential PET-MAD, relaxations and nudged elastic bands for a vacancy's hops (47 atoms, at least 5 paths, minima and saddles relaxed again with 287 atoms): 9.2 min on 16 vCPUs (AMD EPYC).", "The learned potential PET-MAD, finite-difference Hessian to precondition DFT's steps, 3 runs (47 atoms): 53 to 56 s each on 4 vCPUs (AMD EPYC), summing to 2.7 min.", "r²SCAN single point, 8 runs (47 atoms, 1 k-point, charged cell): 10 to 24 s each on 4 vCPUs, summing to 2.8 min.", "Together these used 2.8 vCPU-hours."]}}